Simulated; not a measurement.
{"formula": "CsNa2CrO4", "space_group": "I-42m", "property": "effective masses", "method": {"name": "r²SCAN+U without spin–orbit coupling or phonons, as the bare bands' conductivity masses, averaged over each edge's carriers at 300 K", "program": "The DFT code and BoltzTraP2 26.3.1"}, "notes": ["A carrier's mass is the harmonic mean over directions.", "The distance to the next band is the least at one k-point, among the states within 0.1 eV of the edge.", "The moments are held in their order, which a real crystal may have lost at 300 K. Another order, even of nearly the same energy, can halve or double a heavy mass.", "Values are capped at 50 mₑ. A heavier mass is only rough, and the interpolation's noise can make it far too light.", "These masses can depend strongly on the U, and with the same U two codes differed by a quarter in one of our tests. Real carriers in such a crystal may hop as small polarons, which are left out.", "The remaining notes are on the crystal's structure and ground state.", "r²SCAN+U can choose the wrong magnetic order, or give one to a crystal that really has none."], "caution": "Some of these results are doubtful; see the notes after them.", "structure": {"cell": {"a": 5.855, "c": 7.715}, "sites": [["Cs", "2a", 0, 0, 0], ["Na", "4d", 0, 0.5, 0.25], ["Cr", "2b", 0, 0, 0.5], ["O", "8i", 0.165, 0.165, 0.3674]], "relaxed_in": "r²SCAN+U (U = 1 eV on Cr)", "starting_structure": "a calculated one from the Alexandria database"}, "values": {"electron_mass_mₑ": 5.0, "electron_masses_by_direction_mₑ": {"in the ab plane": 6.5, "along c": 3.5}, "electron_density_of_states_mass_mₑ": 4.4, "effective_density_of_conduction_states_at_300_K_per_cm3": 2.3e+20, "distance_to_the_next_conduction_band_of_its_spin_eV": 0.84, "hole_mass_mₑ": 8.5, "hole_masses_by_direction_mₑ": {"in the ab plane": 5.7, "along c": "over 50"}, "hole_density_of_states_mass_mₑ": 8.9, "effective_density_of_valence_states_at_300_K_per_cm3": 6.6e+20, "distance_to_the_next_valence_band_of_its_spin_eV": 2.14}, "ground_state": {"method": "r²SCAN+U", "program": "dft", "energy_above_hull_meV_per_atom": 27, "magnetic_order": "antiferromagnetic"}, "notes_on_the_results": {"notes": ["Holes: 5.66 mₑ in the ab plane and 1600 along c, with a harmonic mean of 8.48. Their density-of-states mass, with all bands and valleys, is 8.88 mₑ. At the edge's own wavevector, the next band of its spin lies 2.41 eV lower. Among the states within 0.1 eV of the edge, that vertical distance falls to about 2.14 eV.", "The gap of these bands, 0.75 eV, is well under HSE06's, 2.53, but HSE06 can overstate the gaps of such compounds, so either may be the nearer.", "The magnetic cell is twice as large as the crystal's primitive cell. That folds the bands, so the next band can be the same one, brought from another wavevector.", "The remaining notes are on the crystal's structure and ground state.", "In our tests on oxides of tetravalent or pentavalent Cr, so narrow a gap in r²SCAN with a U was typically a quarter of HSE06's. So it may be several times too narrow, though the only one that we could set against measurement was too wide."], "on_the_method": {"known_error": "We have no test on magnets or on bands as narrow as its electrons' and holes', whose masses depend strongly on the functional and the U, and whose real carriers often hop as small polarons."}}, "run_times": {"this_property": ["r²SCAN+U single point with band energies, 4 runs (16 atoms, 150 k-points, spin-polarised): from 15 s (bands at 30 k-points) to 77 s (bands at 320 k-points) on 16 vCPUs (Intel Xeon), summing to 3.5 min.", "BoltzTraP2, band interpolation and Boltzmann transport (16 atoms, 4 bands, 144 irreducible k-points): 4 s on 4 vCPUs (AMD EPYC).", "Together these used 57 vCPU-minutes."]}}